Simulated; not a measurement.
{"formula": "Bi3AsS6", "space_group": "P2_1/m", "property": "band gap under pressure", "method": {"name": "r²SCAN+rVV10, from cells of slightly less and more volume with the shape and atoms relaxed, at 0 K", "program": "dft", "known_error": "In our tests of r²SCAN on nine mostly stiff crystals without moments, the gap's dE/d ln V was on average 1.0 eV from the measured one and its dE/dP 7 meV per GPa, though a soft crystal's error per GPa can be many times that."}, "notes": ["Its molecules, chains or layers are only weakly bound to one another, so the modulus, and any slope per GPa, is rough.", "The remaining notes are on the crystal's structure and ground state.", "The ground state's two gaps alone don't show whether spin–orbit coupling has inverted the bands.", "Without spin–orbit coupling, the gap in r²SCAN+rVV10 of a compound of Pb, Bi or Po can be far wider than the real one, as it is in PbTe and Bi₂Te₃."], "caution": "Some of these results are doubtful; see the notes after them.", "structure": {"cell": {"a": 11.838, "b": 3.875, "c": 11.789, "beta": 108.04}, "sites": [["Bi", "2e", 0.0411, 0.25, 0.3344], ["Bi", "2e", 0.4315, 0.25, 0.8499], ["Bi", "2e", 0.6553, 0.25, 0.5718], ["As", "2e", 0.8092, 0.25, 0.0406], ["S", "2e", 0.0577, 0.25, 0.8986], ["S", "2e", 0.2282, 0.25, 0.2622], ["S", "2e", 0.3945, 0.25, 0.0667], ["S", "2e", 0.4352, 0.25, 0.6079], ["S", "2e", 0.7528, 0.25, 0.2061], ["S", "2e", 0.8723, 0.25, 0.5096]], "relaxed_in": "r²SCAN+rVV10", "starting_structure": "a calculated one from the Alexandria database"}, "values": {"gap_slope_with_pressure_meV_per_GPa": 24.6, "gap_slope_with_log_volume_eV": -0.71, "least_direct_gap_slope_with_log_volume_eV": -0.12, "hydrostatic_bulk_modulus_GPa": 28.7}, "ground_state": {"method": "r²SCAN+rVV10", "program": "dft", "energy_above_hull_meV_per_atom": 71, "band_gap_eV": 0.68, "band_gap_with_spin_orbit_eV": 0.6, "magnetic_order": "none"}, "notes_on_the_results": {"notes": ["With 2% less and more volume (steps of 0.02 in ln V), and the shape and atoms relaxed, the pressure changes by +0.62 and −0.53 GPa, which is a bulk modulus of 28.7 GPa. Each 1% of volume changes a by 0.28%, b by 0.17% and c by 0.53%, and the angles too.", "The r²SCAN+rVV10 gap changes by +15 meV when squeezed and by −13 meV when stretched, so dE/d ln V is −0.71 eV and dE/dP is 24.6 meV per GPa.", "The least direct gap changes by +3 meV when squeezed and by −2 meV when stretched, so its dE/d ln V is −0.12 eV and its dE/dP is 4.3 meV per GPa.", "Its elastic constants didn't settle whether the structure is mechanically stable, and these results are for it with its symmetry kept.", "A slope of under 1 eV in the volume is within the method's error, so even its sign is unsure.", "Spin–orbit coupling may invert the bands, and these values, which leave it out, could then be far off."]}, "run_times": {"this_property": ["r²SCAN+rVV10 relaxation in a fixed cell, 7 runs (20 atoms, 80 k-points): from 19 s (4 steps) to 75 s (9 steps) on 16 vCPUs (AMD EPYC), summing to 4.8 min.", "r²SCAN+rVV10 single point with band energies, 3 runs (20 atoms, 48 k-points): from 11 s (bands at 19 k-points) to 14 s (bands at 35 k-points) on 16 vCPUs (AMD EPYC), summing to 39 s.", "Together these used 86 vCPU-minutes."]}}